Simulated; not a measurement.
{"formula": "Rb2MnP2S6", "space_group": "P2_1/c", "property": "dielectric response", "method": {"name": "r²SCAN+rVV10 finite displacements for the vibrations and the Born charges, by forces and Berry phases, and HSE06 perturbation theory for the electronic permittivity, at 0 K, in its magnetic order", "program": "dft", "known_error": "In our tests of this method on magnetic insulators in which HSE06 gave a value, most of them with a U, the electronic permittivity was typically 5% from the measured one (12 crystals, whose mean errors reached 10%), and the static one typically 7% (15, many measured at room temperature, whose mean errors reached 21%)."}, "notes": ["Perturbation theory here doesn't take r²SCAN with spin, so the electronic permittivity is HSE06's, on the same structure.", "The indices and the reflectance, at normal incidence, hold well below the gap and above the vibrations, and the polarisability is by Clausius and Mossotti's relation. A single permittivity is a mean over directions, and the single index and the reflectance follow from the mean electronic permittivity. The principal indices are listed lowest first, and the birefringence is their spread.", "Tensors have x along a and y in the plane of a and b, and a Born tensor is that of the atom at its site's listed position, with a row for each direction of the field. An element's sites are numbered in the structure's order.", "The listed frequencies are harmonic, at Γ and transverse, with each degenerate set given once. Stability away from Γ wasn't calculated.", "The remaining notes are on the crystal's structure and ground state.", "Without a U, the gap in r²SCAN+rVV10 of a compound with moments on an open d shell can be several times too narrow.", "r²SCAN+rVV10 can choose the wrong magnetic order, or give one to a crystal that really has none."], "structure": {"cell": {"a": 6.124, "b": 12.239, "c": 8.991, "beta": 124.55}, "sites": [["Rb", "4e", 0.2949, 0.1745, 0.5244], ["Mn", "2a", 0, 0, 0], ["P", "4e", 0.3423, 0.5408, 0.3728], ["S", "4e", 0.0443, 0.0698, 0.7451], ["S", "4e", 0.2235, 0.6689, 0.4534], ["S", "4e", 0.4727, 0.0774, 0.2481]], "relaxed_in": "r²SCAN+rVV10", "starting_structure": "a measured one from the Crystallography Open Database"}, "values": {"static_permittivity": 7.92, "electronic_permittivity": 3.96, "ionic_permittivity": 3.95, "refractive_index": 1.99, "principal_refractive_indices": [1.899, 1.926, 2.137], "birefringence": 0.238, "reflectance_below_the_gap": 0.11, "electronic_polarisability_Å3_per_formula_unit": 32.9, "static_permittivity_tensor": [[9.57, 0, 0.7], [0, 7.07, 0], [0.7, 0, 7.1]], "electronic_permittivity_tensor": [[4.56, 0, -0.05], [0, 3.71, 0], [-0.05, 0, 3.61]], "born_charges_e": [{"site": "Rb", "mean": 1.35, "tensor": [[1.25, 0.11, -0.06], [0.05, 1.44, 0], [-0.06, -0.02, 1.35]]}, {"site": "Mn", "mean": 1.97, "tensor": [[3.31, 0.01, -0.04], [-0.1, 1.14, 0.2], [-0.18, 0.25, 1.46]]}, {"site": "P", "mean": 2.02, "tensor": [[3.34, 0.16, -0.46], [0.12, 1.59, 0.4], [-0.23, 0.32, 1.13]]}, {"site": "S1", "mean": -1.4, "tensor": [[-1.91, 0.37, -0.12], [0.28, -1.07, 0.33], [-0.17, 0.46, -1.23]]}, {"site": "S2", "mean": -1.47, "tensor": [[-1.93, 0.43, 0.28], [0.36, -1.7, -0.19], [0.13, 0, -0.77]]}, {"site": "S3", "mean": -1.48, "tensor": [[-2.4, 0.21, 0.38], [0.26, -0.83, -0.24], [0.42, -0.27, -1.21]]}], "infrared_active_frequencies_cm-1": [35, 40, 48, 51, 65, 74, 77, 84, 88, 98, 105, 119, 120, 121, 124, 154, 154, 181, 182, 193, 193, 221, 224, 260, 263, 277, 280, 450, 450, 587, 596, 607, 612], "permittivity_that_each_adds": [0.09, 0.15, 0.11, 0.73, 0.17, 0.1, 0.1, 0.34, 0.26, 0.27, 0.08, 0.02, 0.02, 0.22, 0.0, 0.0, 0.05, 0.0, 0.07, 0.63, 0.01, 0.02, 0.01, 0.1, 0.0, 0.01, 0.06, 0.01, 0.04, 0.07, 0.11, 0.1, 0.0], "other_optical_frequencies_cm-1": [40, 43, 50, 50, 59, 72, 80, 81, 102, 109, 124, 126, 181, 181, 183, 185, 222, 224, 247, 251, 285, 287, 384, 385, 559, 560, 566, 575, 588, 593], "highest_polar_longitudinal_frequency_cm-1": 643}, "ground_state": {"method": "r²SCAN+rVV10", "program": "dft", "energy_above_hull_meV_per_atom": 0, "magnetic_order": "antiferromagnetic"}, "notes_on_the_results": {"notes": ["Of the 3.95 that the ions add to the mean permittivity, 0.73 comes from the vibration at 51 cm⁻¹ (kinetic energy 75% Rb and 16% S), 0.63 from that at 193 cm⁻¹ (75% Mn and 20% S) and 0.34 from that at 84 cm⁻¹ (66% Rb and 18% S). The lowest vibration that adds 0.1 or more is at 40 cm⁻¹ (52% S, 18% Mn, 17% P and 13% Rb), and adds 0.15. The polar vibrations' mean frequency, weighted by what each adds and taken over inverse squares, is 77 cm⁻¹. That leaves out those under 40 cm⁻¹, which together add only 0.09.", "The lowest optical vibration's kinetic energy is 39% S, 34% Rb, 14% Mn and 13% P, and the highest one's 63% P and 36% S.", "The structure's symmetry forbids piezoelectricity.", "For comparison, the crystal was relaxed again and calculated wholly in PBEsol, with a U of 3.9 eV on Mn, without dispersion forces. Its volume there is 1.3% larger. Its gap on the k-mesh is then 2.59 eV. That gives a mean electronic permittivity of 4.37 and a static one of 9.11, with the lowest vibration at 32 cm⁻¹. That relaxation, and any run in PBEsol with phonons or Berry phases, count in this record's times, but not in its values."]}, "run_times": {"this_property": ["r²SCAN+rVV10 finite-difference Γ-point phonons with their ground state (44 atoms, 16 k-points, spin-polarised): 13 min on 16 vCPUs (AMD EPYC).", "r²SCAN+rVV10 single point with Berry-phase polarisation, 34 runs (44 atoms, 36 k-points, spin-polarised): 29 to 95 s each on 16 vCPUs (AMD EPYC), summing to 42 min.", "HSE06 single point (44 atoms, 4 k-points, spin-polarised): 37 s on 16 vCPUs (AMD EPYC).", "HSE06 DFPT permittivity and Born charges with their ground state (44 atoms, 4 k-points, further k-points of its own for the field's response, spin-polarised): 6.2 min on 32 vCPUs (AMD EPYC).", "PBEsol+U single point, 2 runs (44 atoms, spin-polarised): 12 s (12 k-points) and 19 s (36 k-points) on 16 vCPUs (AMD EPYC).", "PBEsol+U relaxation (44 atoms, 12 k-points, spin-polarised, 7 steps): 20 s on 16 vCPUs (AMD EPYC).", "PBEsol+U single point with band energies, 2 runs (44 atoms, 36 k-points, spin-polarised): 48 s (bands at 25 k-points) and 73 s (bands at 57 k-points) on 16 vCPUs (AMD EPYC).", "PBEsol+U DFPT Γ-point phonons, permittivity and Born charges with their ground state (44 atoms, 16 k-points, further k-points of its own for the field's response, spin-polarised): 9.6 min on 16 vCPUs (AMD EPYC).", "Together these used 22 vCPU-hours."]}}